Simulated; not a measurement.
{"formula": "La4Co3CrO12", "space_group": "P-1", "property": "magnetic ordering temperature, exchange couplings and magnons", "method": {"name": "r²SCAN+U (U = 2.3 eV on Co and 1 eV on Cr) fit to collinear orders' energies, with a classical Monte Carlo", "program": "The DFT code and UppASD 6.0.2", "known_error": "On oxides and fluorides with a U it was mostly too low, and came within a quarter of the measured ordering temperature for 7 of 9 in our first test but only 1 of 11 in a second, where it gave 0.1 to 2 times the measured one, and it was far too high for a ferromagnetic iodide."}, "notes": ["The couplings are from the energies of collinear orders, with the relaxed crystal held. 14 runs were made, in cells of up to 40 atoms. The k-meshes have 18 to 30 points.", "The Curie–Weiss temperature is much rougher than an ordering temperature, and can have the wrong sign where couplings compete.", "With the same couplings, quantum spins S would have mean-field and Curie–Weiss temperatures (S + 1)/S times as large as these classical ones.", "With a U the couplings and magnons may still be too strong. Classical spins order too low, which can hide that in the temperature.", "The remaining notes are on the crystal's structure and ground state.", "In our tests on oxides, the gap in r²SCAN with a U missed measured ones by 0.5 eV on average, and was about as often too wide as too narrow.", "r²SCAN+U can choose the wrong magnetic order, or give one to a crystal that really has none."], "caution": "Some of these results are doubtful; see the notes after them.", "structure": {"cell": {"a": 5.409, "b": 5.462, "c": 7.669, "alpha": 89.95, "beta": 89.92, "gamma": 89.97}, "sites": [["La", "2i", -0.0155, 0.4957, 0.2477], ["La", "2i", 0.5169, -0.0026, 0.7518], ["Co", "1a", 0, 0, 0], ["Co", "1b", 0, 0, 0.5], ["Co", "1e", 0.5, 0.5, 0], ["Cr", "1h", 0.5, 0.5, 0.5], ["O", "2i", 0.0061, 0.9372, 0.2488], ["O", "2i", 0.2226, 0.271, 0.4677], ["O", "2i", 0.2671, 0.7674, 0.9659], ["O", "2i", 0.272, 0.7778, 0.5328], ["O", "2i", 0.2326, 0.267, 0.033], ["O", "2i", 0.5033, 0.5603, 0.2463]], "relaxed_in": "r²SCAN+U (U = 2.3 eV on Co and 1 eV on Cr)", "starting_structure": "a guess, made by putting other elements into another crystal's structure, and relaxing or resizing it with learned potentials"}, "values": {"curie_temperature_K": null}, "ground_state": {"method": "r²SCAN+U", "program": "dft", "energy_above_hull_meV_per_atom": 0, "magnetic_order": "ferromagnetic"}, "notes_on_the_results": {"notes": ["The fit is too poor for any of the figures below to be given as a value. Such a misfit comes from couplings of more than two spins, from orbitals that are filled differently in different orders, or from longer couplings than could be fitted.", "They are fitted to E = −Σ J e·e over pairs of unit vectors, so a positive J favours parallel spins. There are 5 couplings, out to 9.4 Å, which take in those of longer bonds. Of the couplings, 3 are too small to tell from none, and taken as none. The fit has no separate term for 2 bonds within that reach, the shortest at 7.69 Å, so their couplings are either missing or taken in by others. The fit misses the energies by 7.9 meV per spin, where those energies span 68 meV per spin. The spins are Cr 3.0 μB, by the orders' net moments.", "The chief couplings in meV, each with the first atom's number of such neighbours: Cr–Cr +12.0 (2 at 7.67 Å), +21.0 (2 at 7.68 Å).", "All of one atom's couplings add up to: Cr +65.9 meV.", "In the model this order is stable against every small turn, so no spiral, canting or other order lies lower.", "In a classical Monte Carlo (UppASD) it orders at 107 K, against 255 K in mean field. In one direction its order has next to no stiffness, since its layers or chains are hardly coupled or since couplings cancel, and a lone layer or chain of such spins never quite orders. So the Monte Carlo's figure is only an estimate: the temperature at which the order spreads across the finite sample that was simulated, or across one of its layers. Whether and where the real crystal orders would depend on its anisotropy and on quantum fluctuations, which are left out. The Curie–Weiss temperature is +255 K for these classical spins.", "Magnons, by UppASD's linear spin-wave theory without anisotropy: their band is 88 meV wide, and some spins twist almost freely, at least in one direction, so no stiffness is given for the long waves."]}, "run_times": {"this_property": ["r²SCAN+U single point, 14 runs (40 atoms, spin-polarised): from 18 s to 1.8 min (both of those: 3×3×3 k-mesh) on 16 vCPUs (AMD EPYC), summing to 12 min.", "UppASD, classical Heisenberg Monte Carlo temperature scan with the model's ground state and spin waves (1 spin and 2 couplings per cell, supercells of some thousands of spins): 33 s on 16 vCPUs (AMD EPYC).", "Together these used 3.5 vCPU-hours."]}}